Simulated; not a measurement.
{"formula": "Sr2ZnGe2OS6", "space_group": "P-42_1m", "property": "spin–orbit splittings at the band edges", "method": {"name": "r²SCAN with spin–orbit coupling", "program": "dft", "known_error": "In our tests on 11 semiconductors with no atom heavier than tellurium, r²SCAN's split-off energies were typically 5% under the measured ones (in Carrier and Wei, arXiv:cond-mat/0403409), while its gaps are usually too narrow, and its spin splittings have had only one test against measurement (Sakano et al., arXiv:1205.3005)."}, "notes": ["The bands, and so the gap, were made self-consistent with spin–orbit coupling, with no atom moved.", "The remaining notes are on the crystal's structure and ground state.", "The gap in r²SCAN is typically 20 to 30% too narrow, by our tests."], "values": {"r²SCAN_gap_without_the_coupling_eV": 2.87, "r²SCAN_gap_with_the_coupling_eV": 2.87, "valence_top_at": "M", "conduction_bottom_at": "Γ", "valence_spin_splitting_meV": 0, "conduction_spin_splitting_meV": 0, "conduction_spin_splitting_coefficient_α_eV_Å": "under 0.05"}, "measured": ["Measured: band gap 3.3 eV (tetragonal).", "Measured: band gap 3.0 eV (tetragonal)."], "structure": {"cell": {"a": 9.443, "c": 6.205}, "sites": [["Sr", "4e", 0.1584, 0.6584, 0.4998], ["Zn", "2a", 0, 0, 0], ["Ge", "4e", 0.3735, 0.8735, 0.0768], ["O", "2c", 0, 0.5, 0.8047], ["S", "4e", 0.3658, 0.8658, 0.7306], ["S", "8f", 0.0625, 0.1759, 0.7568]], "relaxed_in": "r²SCAN", "starting_structure": "a measured one from the Crystallography Open Database"}, "ground_state": {"method": "r²SCAN", "program": "dft", "energy_above_hull_meV_per_atom": 0, "magnetic_order": "none"}, "notes_on_the_results": {"notes": ["Without the coupling, neither edge is a threefold level that lies clear of the other bands, so no split-off energy is given.", "Spins at the valence edge: the band's two branches lie within 1 meV of each other. At M the level is fourfold, or nearly, so no one linear coefficient describes it.", "Spins at the conduction edge: the band's two branches lie within 1 meV of each other. Near Γ they have no splitting that is linear in k, or one with a coefficient under 0.05 eV Å."]}, "run_times": {"this_property": ["r²SCAN+SOC single point with band energies (24 atoms, 16 k-points, with a search for the band edges over many further k-points): 2.0 min on 16 vCPUs (AMD EPYC)."]}}